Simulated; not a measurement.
{"formula": "Co2Ni8Pt", "space_group": "C2/m", "property": "relaxed structure and formation energy", "method": {"name": "r²SCAN", "program": "dft", "known_error": "On magnetic metals in our tests, it missed measured formation enthalpies by 0.08 eV per atom and volumes by 2% on average. Its competing phases and elements may have used any of our builds. Put on one zero, their energies agreed within 0.13 meV per atom in nine of ten, but about one magnetic run in fifty ended in another state."}, "notes": ["A learned potential took the relaxation's first steps, and DFT finished it. No distortion of lower symmetry was looked for, except any that an order of spins or orbitals brings, so the crystal may be unstable against one.", "The values with spin–orbit coupling rest on a further run, with no atom moved and the spins started along c. All the others leave it out.", "The hull is built from a list of measured and predicted phases of these elements, in the same method. Most of those were relaxed by a learned potential and then loosely by DFT, which in a few left the potential's cell as it was.", "In our tests the cohesive energies of 22 transition metals missed by 0.4 eV per atom on average, and a compound carries its elements' errors in proportion.", "The states at the Fermi level are averaged over about 0.1 eV.", "A label such as Ni1 counts that element's sites, in the structure's order.", "The formation energy is relative to ferromagnetic fcc Co (lower in r²SCAN than its usual form), ferromagnetic fcc Ni and fcc Pt.", "Our list of phases has no other structure of this formula, so none was compared.", "r²SCAN puts the magnetic metals Cr, Fe and Co too low in energy beside many of their compounds, so one that has been made can seem unstable, most of all where that element is among its competing phases. In our tests, the formation energies of CoSb, Co₂P, Zr₂Co, HfCo₂, FeGe, FeSi and Cr₃Si lay about 0.1 to 0.2 eV per atom above measured ones, but those of Pt's alloys with Cr or Fe (CrPt₃, FePt, FePt₃ and Fe₃Pt) lay about as far below.", "r²SCAN can give a metal moments that are too large, or that the real one lacks, and can choose the wrong order."], "structure": {"cell": {"a": 12.81, "b": 3.514, "c": 5.58, "beta": 104.77}, "sites": [["Co", "4i", 0.2721, 0, 0.3689], ["Ni", "4i", 0.0928, 0, 0.4585], ["Ni", "4i", 0.1848, 0, 0.9082], ["Ni", "4i", 0.359, 0, 0.8098], ["Ni", "4i", 0.4504, 0, 0.2814], ["Pt", "2a", 0, 0, 0]], "relaxed_in": "r²SCAN", "before_relaxation": {"source": "a calculated one from the Alexandria database", "space_group": "C2/m", "cell": {"a": 12.903, "b": 3.559, "c": 5.646, "beta": 105.09}, "sites": [["Co", "4i", 0.2721, 0, 0.3672], ["Ni", "4i", 0.0937, 0, 0.4601], ["Ni", "4i", 0.185, 0, 0.9096], ["Ni", "4i", 0.3586, 0, 0.808], ["Ni", "4i", 0.4507, 0, 0.28], ["Pt", "2a", 0, 0, 0]]}}, "values": {"formation_energy_eV_per_atom": -0.029, "energy_above_hull_meV_per_atom": 14, "cohesive_energy_eV_per_atom": 4.79, "band_gap_eV": 0.0, "states_at_fermi_level_per_eV_per_atom": 0.99, "unenhanced_sommerfeld_coefficient_mJ_per_K2_per_mol_of_atoms": 2.33, "density_g_per_cm3": 10.7, "volume_Å3_per_atom": 11.04, "magnetic_order": "ferromagnetic", "kind_of_order_is_decided_in_this_method": true, "net_moment_μB_per_formula_unit": 9.95, "formation_energy_with_spin_orbit_eV_per_atom": -0.029, "band_gap_with_spin_orbit_eV": 0.0, "states_at_fermi_level_with_spin_orbit_per_eV_per_atom": 0.99, "dimensions_of_bonding": 3, "is_polar": false, "nearest_neighbours_Å": {"Co–Ni": 2.43, "Ni–Ni": 2.43, "Ni–Pt": 2.53}, "neighbours": {"Co": "10 Ni at 2.43 to 2.53 Å and 2 Co at 2.44 Å [cuboctahedron]", "Ni1": "8 Ni (2 at 2.43, 3 at 2.49 and 3 at 2.54 Å), 3 Co (1 at 2.47 and 2 at 2.48 Å) and 1 Pt at 2.53 Å [cuboctahedron]", "Ni2": "8 Ni at 2.43 to 2.52 Å, 3 Co (2 at 2.49 and 1 at 2.53 Å) and 1 Pt at 2.55 Å [cuboctahedron]", "Ni3": "3 Co (1 at 2.43 and 2 at 2.46 Å), 7 Ni at 2.43 to 2.62 Å and 2 Pt at 2.55 Å [cuboctahedron]", "Ni4": "9 Ni at 2.43 to 2.62 Å, 1 Co at 2.45 Å and 2 Pt at 2.54 Å [cuboctahedron]", "Pt": "12 Ni (2 at 2.53, 4 at 2.54 and 6 at 2.55 Å) [cuboctahedron]"}, "shortest_distances_of_other_pairs_Å": {"Pt–Pt": 3.51, "Co–Pt": 3.57}, "lowest_mixture_of_other_formulas": [{"formula": "CoNi8", "space_group": "I4/mmm", "share_of_atoms": 0.636, "formation_energy_eV_per_atom": -0.007, "structure_is_from": "Alexandria"}, {"formula": "Co2NiPt", "space_group": "Cmcm", "share_of_atoms": 0.222, "formation_energy_eV_per_atom": -0.117, "structure_is_from": "our own calculations"}, {"formula": "Ni3Pt", "space_group": "Pm-3m", "share_of_atoms": 0.141, "formation_energy_eV_per_atom": -0.09, "structure_is_from": "the Materials Project"}], "energy_above_that_mixture_meV_per_atom": 14}, "notes_on_the_results": {"notes": ["The relaxed crystal is itself among the listed phases, one from Alexandria."]}, "run_times": {"relaxation_and_ground_state": ["The learned potential PET-OMat, first guess at the structure, which DFT may not use (11 atoms): 12 s on 4 vCPUs (AMD EPYC).", "r²SCAN single point, 2 runs (11 atoms): 16 s (80 k-points, spin-polarised) and 17 s (280 k-points, light settings) on 4 vCPUs (AMD EPYC).", "r²SCAN single point, 50 runs (spin-polarised): from 8 s (11 atoms, 280 k-points, light settings) to 83 s (22 atoms, 378 k-points) on 16 vCPUs, summing to 21 min.", "r²SCAN relaxation, 5 runs (spin-polarised): from 21 s (11 atoms, 336 k-points, 5 steps) to 1.8 min (22 atoms, 168 k-points, 5 steps) on 16 vCPUs, summing to 4.8 min.", "r²SCAN single point, 2 runs (11 atoms, 280 k-points, spin-polarised, light settings): 4.1 to 4.6 min each on 16 vCPUs.", "r²SCAN single point with band energies, 2 runs (11 atoms, 800 k-points, bands at 241 k-points, spin-polarised): 35 to 45 s each on 16 vCPUs.", "r²SCAN single point with density of states (11 atoms, 196 k-points, 1,568-point k-mesh for the density of states, spin-polarised): 28 s on 16 vCPUs (AMD EPYC).", "r²SCAN+SOC single point with density of states (11 atoms, 196 k-points, 1,568-point k-mesh for the density of states): 1.7 min on 16 vCPUs (Intel Xeon).", "Together these used 10 vCPU-hours."]}}